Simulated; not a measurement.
{"series": "Capture at the (+3/+2) level of F_O in Hf₀.₅Zr₀.₅O₂ in hafnia's polar orthorhombic form, with Hf and Zr in alternate (001) planes, alone and with a neighbouring defect", "what_changes": "the neighbour", "about": "These values are gathered from the members' own records, and the series may have further members that aren't given here. A pair of members is compared in the methods that have both. The methods disagree on it if two put it in opposite orders, each by more than any stated margin, and it's otherwise too close to tell if one is within that margin. Signs are counted likewise. A percentage is null where the mean size is within the margin. Agreement between methods doesn't show that they're right.", "quantities": [{"quantity": "the level above the valence band, in eV", "methods_and_checks": ["DFT, in supercells of 120 to 224 sites, with the screened hybrid HSE06, r²SCAN with 1/ε∞ of exact exchange (DD-r²SCAN), the middle-range hybrid HISS and plain r²SCAN. Each has its own band edges and its own curves, along the line between the two charges' minima. A small v is a vacancy. HSE06's levels passed their lab check, missing 55 measured ones, mostly in Si, Ge and GaN, by 0.13 eV on average (10% of the gap), while HISS's and r²SCAN's failed it. HSE06's differences within a host missed by 0.14 eV, nearly their own mean size, its only three in oxides were about 0.4 eV too shallow, and no gate oxide or silicon nitride was checked."], "members": [{"member": "F_O–v_O", "note": "It lies on site 1 of O's 4 kinds (1 Hf and 2 Zr at a mean 2.11 Å in the crystal) and site 2 of O's 4 kinds (2 Hf and 1 Zr at a mean 2.11 Å in the crystal). Its own record has further notes.", "HSE06": 3.69, "DD-r²SCAN": 4.03, "HISS": 4.31, "r²SCAN": 2.88}, {"member": "F_O–W_Hf", "note": "It lies on site 2 of O's 4 kinds (2 Hf and 1 Zr at a mean 2.11 Å in the crystal). Its own record has further notes.", "HSE06": 2.89, "DD-r²SCAN": 3.16, "HISS": 3.23, "r²SCAN": 2.26}], "agreement": {"margin": 0.03, "all methods": {"on_each_member's_sign": {"agree": 2, "disagree": 0}, "on_each_pair's_order": {"agree": 1, "disagree": 0}}, "DD-r²SCAN against HSE06": {"on_each_member's_sign": {"agree": 2, "disagree": 0}, "on_each_pair's_order": {"agree": 1, "disagree": 0}, "mean_difference": 0.305, "mean_absolute_difference_as_percent_of_the_mean_size": 9.3, "mean_absolute_difference_in_changes_between_members_as_percent_of_their_mean_size": 8.8}, "HISS against HSE06": {"on_each_member's_sign": {"agree": 2, "disagree": 0}, "on_each_pair's_order": {"agree": 1, "disagree": 0}, "mean_difference": 0.48, "mean_absolute_difference_as_percent_of_the_mean_size": 14.6, "mean_absolute_difference_in_changes_between_members_as_percent_of_their_mean_size": 35.0}, "r²SCAN against HSE06": {"on_each_member's_sign": {"agree": 2, "disagree": 0}, "on_each_pair's_order": {"agree": 1, "disagree": 0}, "mean_difference": -0.72, "mean_absolute_difference_as_percent_of_the_mean_size": 21.9, "mean_absolute_difference_in_changes_between_members_as_percent_of_their_mean_size": 22.5}}}, {"quantity": "the mean of the two charges' relaxation energies, in eV", "methods_and_checks": ["DFT, in supercells of 120 to 224 sites, with the screened hybrid HSE06, r²SCAN with 1/ε∞ of exact exchange (DD-r²SCAN), the middle-range hybrid HISS and plain r²SCAN. Each has its own band edges and its own curves, along the line between the two charges' minima. A small v is a vacancy. These missed their lab check: 20 in HSE06, mostly in GaN, were too large by 0.17 eV on average (53% of their mean), as an offset and not a factor, though changes within a host were good to 28%."], "members": [{"member": "F_O–v_O", "note": "It lies on site 1 of O's 4 kinds (1 Hf and 2 Zr at a mean 2.11 Å in the crystal) and site 2 of O's 4 kinds (2 Hf and 1 Zr at a mean 2.11 Å in the crystal). Its own record has further notes.", "HSE06": 1.19, "r²SCAN": 1.11}, {"member": "F_O–W_Hf", "note": "It lies on site 2 of O's 4 kinds (2 Hf and 1 Zr at a mean 2.11 Å in the crystal). Its own record has further notes.", "HSE06": 1.01, "DD-r²SCAN": 1.05, "HISS": 1.11, "r²SCAN": 0.92}]}, {"quantity": "the classical barrier to capturing an electron, in eV, where the level is in the gap and the curves give one under 2.5", "methods_and_checks": ["DFT, in supercells of 120 to 224 sites, with the screened hybrid HSE06, r²SCAN with 1/ε∞ of exact exchange (DD-r²SCAN), the middle-range hybrid HISS and plain r²SCAN. Each has its own band edges and its own curves, along the line between the two charges' minima. A small v is a vacancy. These missed their lab check: half of 16 in HSE06 were 0.12 to 2.3 eV where the measured activation energy is under 0.09, so a high one doesn't show that the real capture is slow."], "members": [{"member": "F_O–v_O", "note": "It lies on site 1 of O's 4 kinds (1 Hf and 2 Zr at a mean 2.11 Å in the crystal) and site 2 of O's 4 kinds (2 Hf and 1 Zr at a mean 2.11 Å in the crystal). Its own record has further notes. HSE06's, DD-r²SCAN's, HISS's and r²SCAN's rest on an extended curve.", "r²SCAN": 0.07}, {"member": "F_O–W_Hf", "note": "It lies on site 2 of O's 4 kinds (2 Hf and 1 Zr at a mean 2.11 Å in the crystal). Its own record has further notes. HSE06's, DD-r²SCAN's, HISS's and r²SCAN's rest on an extended curve."}]}, {"quantity": "the classical barrier to capturing a hole, in eV, where the level is in the gap and the curves give one under 2.5", "methods_and_checks": ["DFT, in supercells of 120 to 224 sites, with the screened hybrid HSE06, r²SCAN with 1/ε∞ of exact exchange (DD-r²SCAN), the middle-range hybrid HISS and plain r²SCAN. Each has its own band edges and its own curves, along the line between the two charges' minima. A small v is a vacancy. These missed their lab check: half of 16 in HSE06 were 0.12 to 2.3 eV where the measured activation energy is under 0.09, so a high one doesn't show that the real capture is slow."], "members": [{"member": "F_O–v_O", "note": "It lies on site 1 of O's 4 kinds (1 Hf and 2 Zr at a mean 2.11 Å in the crystal) and site 2 of O's 4 kinds (2 Hf and 1 Zr at a mean 2.11 Å in the crystal). Its own record has further notes."}, {"member": "F_O–W_Hf", "note": "It lies on site 2 of O's 4 kinds (2 Hf and 1 Zr at a mean 2.11 Å in the crystal). Its own record has further notes."}]}]}